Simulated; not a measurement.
{"film": "Mo", "face": "Mo(321)", "precursor": "Mo(N(CH3)2)4", "co_reactants": ["H2O"], "about": "A calculated cycle of thermal atomic layer deposition (ALD), in growth on one face of the film itself, so it says nothing of nucleation on another material. Its values are calculated, and use a measurement only where they say so. The precursor and the process may never have been tried, and volatility wasn't calculated. * marks an adsorbed species, (g) a gas and (s) a solid. Formulas show which atoms are joined, and no multiple bonds.", "caveat": "In rev-vdW-DF2's tests of this slab with Cl, CO and an adatom, a finer k-mesh than the energies' moved an energy of adsorption by up to 0.02 eV (0.9%), a wider cell (where the site was the same) by 0.010 eV (0.5%), and more held layers by 0.007 eV (0.4%), where the percentages are of those energies' mean size.", "series": ["Thermal ALD on Mo(321) with H2O, in which the metal's precursor changes", "Thermal ALD on Mo(321) from Mo(N(CH3)2)4, in which the co-reactant changes", "Thermal ALD from Mo(N(CH3)2)4 and H2O, in which the film or its face changes"], "conditions": "Mo(N(CH3)2)4 at 10 Pa for 2 s, then H2O at 100 Pa for 10 s, each followed by 5 s in vacuum.", "method": {"slab": "The slab was cut from the crystal at rev-vdW-DF2's lattice (a = 3.149 Å), and is 8.2 Å thick, with its lowest 45% of atoms held. It has narrow (110) terraces, between close-packed steps.", "dft": "Plane-wave PAW DFT in our DFT code. Each adsorbed fragment and each step was calculated alone on a slab about 11 to 14 Å wide. Learned potentials proposed poses and paths, and rev-vdW-DF2 gave the structures and the adsorbates' harmonic vibrations. r²SCAN+rVV10, optB88-vdW and RPBE are single points on those. optB88-vdW is close kin to rev-vdW-DF2, so their agreement shows little. RPBE has no dispersion, and can leave a molecule unbound on those structures, which acts as a false barrier to its landing, so its kinetics means little for bulky precursors.", "network": "The steps were listed by rule: the loss of each ligand, the scissions of small fragments, chosen transfers of H and of ligands, and the ways to volatile products. A step outside that list may be faster. A metal complex or silane that any of our cycles doses is taken only in the pose in which it lands, even where a step makes it on the face. Some have a form that is lower by 0.2 to about 2 eV, so such a step can be far too slow. A larger ligand breaks down only by the one or two routes that a rough search with the learned potential PET-MAD found easiest, and takes H in one order. That choice matters: for one Ru precursor, adding other cycles' carbon fragments cut the growth 7 to 600 times, and the precursor's own deposition thousands of times.", "rates": "Harmonic transition-state theory, on the adsorbates' own modes less a saddle's lowest, with those under 50 cm⁻¹ raised to that, and ideal gases with their full entropy. There's no tunnelling, and equivalent paths count once. Diffusion and a molecule's landing in its adsorbed state are assumed to have no barrier. An atom joins or leaves a solid, with no barrier, as a bare adatom. On a flat face a lone one usually lies well above the solid, so the last ligand may leave more easily at a real step or island. A metal atom can also do so with one of the face's O, as at a kink, and in a further run with one halogen. Either can give etching, which may or may not be real. Where DFT's layers of a compound film's own elements, or of Al or Zn, gather into islands, atoms also pass straight between those and the solids, which can speed etching as well as growth, though a step's values are a lone adatom's. Other atoms first have to leave theirs.", "simulation": "Our own mean-field rate equations, with 15 sites a nm² and nothing fitted to measurements, ran from the clean face for up to 100 cycles. Residues can go on building up for thousands, so even a growth that isn't marked as still changing may later fall, or stop. By-products never return, one with a metal, Si or B but no C or H leaves no faster than its vapour pressure in that functional allows (where it isn't also a reactant, and the calculated solids and 100 Pa of O2 can make it up; RPBE's is often many powers of ten above the others', and can give false etching), and the face keeps its structure. In a cycle, residues stay on top and block the face, and a solid that their chemical potentials favour is only noted. The precursor was also run by itself, on the steps that all its cycles on this face share, and once more with its metal's carbides, nitrides, oxides and phosphides free to grow and one atomic layer of the film within reach. Any carbon of its own can also become graphite, with no barrier, in a third such run, and in no other. In those three its own O, and its N except on a nitride, are crowded as its other fragments are. No other solid has a surface of its own, so the model can miss the growth of an oxide that ends a real window. The cycles ended sooner only where they repeated exactly, or were very slow to integrate. Any others are marked as still changing if their deposit varied by over 5% plus 0.005 atoms a nm² in the last 30, unless they swing. A swing's mean can depend on the time steps. Bare foreign adatoms that are under 1e-20 a site name no solid, unless the face also holds islands of them, or bare carbon chains.", "crowding": "A fragment's binding weakens as in DFT's layers of it, or of one with the same two or more atoms other than H, and steeply beyond the densest, which a small cell can make too sharp for a large ligand. Any other, and NH3, is raised by the layer's spreading pressure times its van der Waals footprint, and if it's volatile by at most its binding. Any attraction in DFT's layers is left out, unless single atoms gather into islands. A gas with a calculated vapour pressure counts as volatile above 1e-4 Pa, a sharp switch that can itself start or stop the growth. Only this cycle's own layers lend their curves, so another cycle on this face may crowd the same fragment differently. A molecule that may lie on top of the layer takes almost no room, so one that evaporates slowly can pile up past a layer. A metal complex's saddle is raised as its reactants are, and any other by the mean of its two sides. There are no hydrogen bonds between unlike species, so NH3 and H2O are hindered too much. In 5678 of our rev-vdW-DF2 calculations of a fragment or a saddle in a layer of another, made after this rule was chosen, the mean rise was 0.52 eV, and 0.80 eV by this rule, whose mean error was 0.50 eV (77% of the rises' mean size). 40% of those layers were of O, CO, Cl or F, and 75% on pure metals. A full layer can jam, since a step's products need their whole size in it, which can give a false lack of growth. Growth can be very sensitive to those sizes: making one residue 7% smaller cut one cycle's a hundredfold, and giving fragments that differ only in H their own sizes, in place of one, moved some onsets by over 200 K, in several functionals alike. The model also assumes that H crowds only H, that bare metal atoms crowd only each other, that a co-reactant's own O, N, halogen, Si, B, Al or Zn species crowd only each other (but for O beside a halide or oxide precursor), and that all the rest crowd each other. In DFT's layers those groups do crowd each other. The assumption stands in for a real layer's defects and for reactions on top of it, so the groups' amounts can add up to more than a real face holds. One further run has a single group. Where a layer was calculated in two cells, and its lone fragment binds more strongly in the wider one than in the narrower, that gain is left out, as is any smaller repulsion."}, "checks_against_measurements": ["This model missed our pass mark against published processes (70% of each outcome right, and temperatures within 50 K, better than guessing their median and 75% in order). So did an earlier version, whose cases guided its changes. It ran at its own doses, on flat faces, and is fitted to no case, but wasn't built blind to any. Growth counted, self-limited or not, at any temperature that the paper tried, unless one foreign solid stayed favoured. The figures are rev-vdW-DF2's. Its new cases are too few for a pass. Of 6 processes that grew the metal, it grew it in 3, but all of those are just old cases with one more dose. In 6 that grew an oxide or a nitride, it grew no metal, but nothing else either. For 7 precursors, its temperatures of decomposition were a mean 219 K from the published ones (42% of the absolute temperature; +162 K with its sign), or 120 K (23%; +40 K) if their carbon can become graphite, against 85 K for guessing their median. Many of the published ones are only upper bounds, and one is disputed. On the old cases, which are no test of the changes, it grew the metal in 19 of the 24 that did (RPBE in 4, and rev-vdW-DF2 in 2 if every adsorbate crowds every other), and wrongly in 3 of the 11 that didn't. It was off by 78 K (16%; +58 K) in 18 lowest reported temperatures of growth, against 47 K for guessing, and by 267 K (50%; +255 K) in 8 of decomposition, or 126 K (24%; +37 K) with graphite, against 86 K. Temperatures outside 50 to 650 °C count as those ends, and without graphite 9 of the 15 precursors didn't decompose below 650 °C. Most of the processes that grew the metal burn the ligands of Ru, Rh or Ir, and none confirms the model's growth from a chloride, or of a silicide or an aluminide.", "Against the tabulated enthalpies of 26 whole reactions of 12 precursors (halides, carbonyls and RuO₄), for each molecule of precursor, the mean absolute error was 1.57 eV (47% of the mean size) in rev-vdW-DF2, 1.59 (47%) in r²SCAN+rVV10, 1.94 (57%) in optB88-vdW and 1.76 (52%) in RPBE. Every one was too far uphill in every method, so the methods' spread doesn't show this error. VASP repeated three of them in all but RPBE, and was a further 0.05 to 0.36 eV uphill (2% to 13% of the error). In rev-vdW-DF2, 93 differences between them of over 0.3 eV (5.1 on average) were 15% off, and 95% had the right sign. So rev-vdW-DF2 missed our pass mark (0.5 eV and 15%). For 3 that burn two precursors' ligands, the mean absolute error was 5.53 eV (8.9% of the mean size) in rev-vdW-DF2, 4.46 (7.1%) in r²SCAN+rVV10, 5.67 (9.1%) in optB88-vdW and 4.88 (7.8%) in RPBE. So rev-vdW-DF2 missed our pass mark (the same).", "Against 15 barriers of small molecules on Ru, Rh, Ir and NiAl, derived from measurements (three are those of functionals that match molecular beams, one of them RPBE), the mean absolute error was 0.41 eV (46% of the mean size) in rev-vdW-DF2, 0.50 (55%) in r²SCAN+rVV10, 0.35 (39%) in optB88-vdW and 0.16 (18%) in RPBE. On average rev-vdW-DF2 put the 7 from the gas 0.56 eV (77%) too low, the 5 splittings on the surface 0.29 eV (31%) too low and the 3 recombinations 0.28 eV (22%) too high. In rev-vdW-DF2, 29 differences between them of over 0.2 eV (0.87 on average) were 58% off, and 86% had the right sign. So rev-vdW-DF2 missed our pass mark (0.2 eV and 25%, with differences under 50% off and 85% right in sign). RPBE met it. Trends between faces are barely tested. No measured case had a halogen, a precursor or a large ligand, or was on Mo or a silicide.", "Against 9 binding energies of H, O and small molecules on Ru, Rh and Ir, derived from measurements, the mean absolute error was 0.33 eV (29% of the mean size) in rev-vdW-DF2, 0.49 (43%) in r²SCAN+rVV10, 0.33 (29%) in optB88-vdW and 0.29 (25%) in RPBE. In rev-vdW-DF2, all of them were too strong. RPBE's error is mostly that of NH₃ and two alkanes, which it binds too weakly or not at all. In rev-vdW-DF2, 7 differences between them of over 0.2 eV (0.61 on average) were 25% off, and 100% had the right sign. So rev-vdW-DF2 missed our pass mark (0.2 eV and 25%, with differences under 50% off and 85% right in sign). Trends between faces are barely tested. No measured case had a halogen, a precursor or a large ligand, or was on Mo or a compound."], "this_network": {"fragments": 63, "steps": {"with a saddle": 105, "with no saddle on their lowest proposed path": 4, "with an estimated top": 1}, "layers": 17}, "how_steps_are_given": "Each functional's list is the reaction energy and the barrier (electronic, in eV), and log10 of the rate constant per second at 200, 300 and 400 °C. All are for the bare face, and count from reactants that lie apart, so crowding changes them. A rate is the constant times each reactant's coverage, and a landing's is for one site at its dose's pressure. The bonds and the prefactor are rev-vdW-DF2's, and the prefactor goes with the electronic barrier at 300 °C. The lists of fastest steps rank only scissions, chosen transfers and desorption, and not additions or most other reverse steps, which may be faster.", "cycle": {"simulation": "rev-vdW-DF2's at 375 °C", "outcome": "self-limited growth", "its last cycle's balance for each Mo atom, to two figures, without traces but with side reactions, which an endless supply of gas can make huge": "Mo(N(CH3)2)4(g) + 14 H2O(g) → Mo(s) + 0.14 CH3NCH2(g) + 5.8 CO2(g) + 1.9 CO(g) + 25 H2(g) + 1.9 N2(g)", "route": "One closed route along that cycle's net flows, for one unit of Mo. Others run beside it, so its net reaction needn't be the balance.", "net": {"reaction": "Mo(N(CH3)2)4(g) + 8 H2O(g) → Mo(s) + 8 CO(g) + 20 H2(g) + 2 N2(g)", "electronic energy, and free energy at 200, 300 and 400 °C with each gas at 1 bar, in eV": {"rev-vdW-DF2": [16.18, -1.07, -3.77, -6.51], "r²SCAN+rVV10": [18.3, 1.05, -1.65, -4.39], "optB88-vdW": [15.31, -1.94, -4.64, -7.38], "RPBE": [14.03, -3.22, -5.92, -8.66]}, "agreement": "The functionals agree on the sign at 300 °C, where they differ by up to 4.27 eV, or 107% of its mean size.", "by_other_methods": {"about": "Enthalpy at 298 K, partly from measurement. The gases and the solid's free atoms are in each method, in Gaussians, with rev-vdW-DF2's vibrations. The atoms condense by their elements' measured enthalpies of sublimation (CRC Handbook, 2000), and a compound forms from its elements in rev-vdW-DF2. It has no spin–orbit coupling, whose lowering of a heavy atom would put deposition further downhill. No rate or simulation uses it. Against the tabulated enthalpies of 12 reductions of gaseous halides and oxides by H₂, the mean absolute error was 0.46 eV (20% of the mean size) in ωB97M-V, 0.55 (23%) in ωB97M(2) and 0.35 (15%) in CCSD(T). So ωB97M-V missed our pass mark (0.5 eV and 15%). On the 26 reactions by which the slabs' methods were checked, the mean absolute error was 0.72 eV (21% of the mean size) in ωB97M-V, 0.85 (25%) in ωB97M(2) and 0.32 (9.4%) in CCSD(T). On the 3 that burn ligands, the mean absolute error was 1.68 eV (2.7% of the mean size) in ωB97M-V, 1.68 (2.7%) in ωB97M(2) and 0.32 (2.1%) in CCSD(T) (on the 1 that gave a value). No scored case had Rh or Ir.", "enthalpy_at_25_°C_eV": {"CCSD(T)": 9.55, "ωB97M-V": 10.2, "ωB97M(2)": 10.01}}}, "doses": [{"dose": "Mo(N(CH3)2)4", "sum": "Mo(N(CH3)2)4(g) + 8 O* → Mo(s) + 8 CO(g) + 12 H2(g) + 2 N2(g)", "steps": [{"step": "Mo(N(CH3)2)4(g) → Mo(N(CH3)2)4*", "rev-vdW-DF2": [-4.31, 0.0, 3.7, 3.6, 3.6], "r²SCAN+rVV10": [-4.8, 0.0, 3.7, 3.6, 3.6], "optB88-vdW": [-4.26, 0.0, 3.7, 3.6, 3.6], "RPBE": [-0.95, 0.0, 3.7, 2.9, 1.7]}, {"step": "Mo(N(CH3)2)4* → Mo(N(CH3)2)3* + N(CH3)2*", "note": "Its lowest proposed path had no saddle. Any further barrier is the height of a pose on that path over the lowest one.", "rev-vdW-DF2": [-2.25, 0.08, 11.8, 12.0, 12.0], "r²SCAN+rVV10": [-2.41, 0.04, 12.2, 12.3, 12.3], "optB88-vdW": [-2.2, 0.1, 11.6, 11.8, 11.9], "RPBE": [-2.38, 0.15, 11.1, 11.4, 11.5], "log10_prefactor": 12.7}, {"step": "Mo(N(CH3)2)3* → Mo(N(CH3)2)2* + N(CH3)2*", "rev-vdW-DF2": [-1.23, 0.03, 12.6, 12.7, 12.7], "r²SCAN+rVV10": [-1.22, 0.02, 12.6, 12.7, 12.7], "optB88-vdW": [-1.25, 0.02, 12.7, 12.7, 12.7], "RPBE": [-1.6, 0.0, 13.0, 13.1, 13.1], "bonds_at_the_saddle": "Mo–N 2.71 Å", "log10_prefactor": 12.9}, {"step": "Mo(N(CH3)2)2* → Mo(N(CH3)2)* + N(CH3)2*", "rev-vdW-DF2": [-0.42, 0.38, 8.5, 9.2, 9.7], "r²SCAN+rVV10": [-0.48, 0.39, 8.4, 9.2, 9.7], "optB88-vdW": [-0.43, 0.37, 8.6, 9.3, 9.8], "RPBE": [-0.8, 0.37, 8.6, 9.3, 9.8], "bonds_at_the_saddle": "Mo–N 2.56 Å", "log10_prefactor": 12.6}, {"step": "Mo(N(CH3)2)* → Mo* + N(CH3)2*", "rev-vdW-DF2": [-0.37, 0.35, 9.1, 9.7, 10.2], "r²SCAN+rVV10": [-0.36, 0.35, 9.0, 9.7, 10.1], "optB88-vdW": [-0.38, 0.35, 9.0, 9.7, 10.2], "RPBE": [-0.37, 0.43, 8.3, 9.0, 9.6], "bonds_at_the_saddle": "Mo–N 2.53 Å", "log10_prefactor": 12.8}, {"step": "N(CH3)2* → CH3NCH2* + H*", "times": "4", "rev-vdW-DF2": [-0.34, 0.49, 8.8, 9.5, 10.0], "r²SCAN+rVV10": [-0.45, 0.48, 9.0, 9.6, 10.1], "optB88-vdW": [-0.24, 0.56, 8.0, 8.9, 9.5], "RPBE": [-0.16, 0.57, 7.9, 8.8, 9.4], "bonds_at_the_saddle": "C–H 1.56 Å", "log10_prefactor": 13.8}, {"step": "CH3NCH2* → CH3NCH* + H*", "times": "4", "rev-vdW-DF2": [-0.47, 0.46, 9.3, 10.0, 10.5], "r²SCAN+rVV10": [-0.57, 0.52, 8.7, 9.5, 10.1], "optB88-vdW": [-0.45, 0.49, 9.1, 9.8, 10.3], "RPBE": [-0.41, 0.46, 9.4, 10.1, 10.6], "bonds_at_the_saddle": "C–H 1.51 Å", "log10_prefactor": 14.1}, {"step": "CH3NCH* → CH3NC* + H*", "times": "4", "rev-vdW-DF2": [-0.43, 0.51, 9.2, 9.9, 10.5], "r²SCAN+rVV10": [-0.47, 0.58, 8.6, 9.4, 10.0], "optB88-vdW": [-0.44, 0.56, 8.7, 9.5, 10.1], "RPBE": [-0.43, 0.58, 8.5, 9.3, 10.0], "bonds_at_the_saddle": "C–H 1.48 Å", "log10_prefactor": 14.4}, {"step": "CH3NC* → CH3N* + C*", "times": "4", "rev-vdW-DF2": [-0.62, 0.8, 4.9, 6.3, 7.3], "r²SCAN+rVV10": [-0.72, 0.84, 4.5, 6.0, 7.1], "optB88-vdW": [-0.63, 0.8, 4.9, 6.3, 7.3], "RPBE": [-0.6, 0.84, 4.5, 6.0, 7.1], "bonds_at_the_saddle": "C–N 1.98 Å", "log10_prefactor": 13.4}, {"step": "CH3N* → CH2N* + H*", "times": "4", "rev-vdW-DF2": [-0.59, 0.46, 8.6, 9.2, 9.7], "r²SCAN+rVV10": [-0.7, 0.48, 8.4, 9.1, 9.5], "optB88-vdW": [-0.48, 0.54, 7.8, 8.5, 9.1], "RPBE": [-0.28, 0.62, 6.9, 7.8, 8.4], "bonds_at_the_saddle": "C–H 1.59 Å", "log10_prefactor": 13.3}, {"step": "CH2N* → HCN* + H*", "times": "4", "rev-vdW-DF2": [-0.39, 0.65, 7.8, 8.8, 9.5], "r²SCAN+rVV10": [-0.5, 0.7, 7.2, 8.3, 9.1], "optB88-vdW": [-0.4, 0.72, 7.1, 8.2, 9.0], "RPBE": [-0.55, 0.71, 7.2, 8.3, 9.1], "bonds_at_the_saddle": "C–H 1.57 Å", "log10_prefactor": 14.5}, {"step": "HCN* → CN* + H*", "times": "4", "rev-vdW-DF2": [-0.42, 0.55, 9.0, 9.8, 10.3], "r²SCAN+rVV10": [-0.51, 0.55, 9.0, 9.8, 10.3], "optB88-vdW": [-0.43, 0.61, 8.3, 9.2, 9.9], "RPBE": [-0.35, 0.68, 7.5, 8.6, 9.3], "bonds_at_the_saddle": "C–H 1.46 Å", "log10_prefactor": 14.6}, {"step": "CN* → C* + N*", "times": "4", "rev-vdW-DF2": [-0.22, 1.1, 1.3, 3.3, 4.7], "r²SCAN+rVV10": [-0.23, 1.22, 0.1, 2.3, 3.9], "optB88-vdW": [-0.23, 1.1, 1.4, 3.4, 4.8], "RPBE": [-0.24, 1.14, 1.0, 3.0, 4.5], "bonds_at_the_saddle": "C–N 2.05 Å", "log10_prefactor": 13.0}, {"step": "C* + O* → CO*", "times": "8", "rev-vdW-DF2": [1.35, 1.9, -6.9, -3.4, -0.9], "r²SCAN+rVV10": [1.5, 2.06, -8.6, -4.8, -2.1], "optB88-vdW": [1.36, 1.9, -6.9, -3.4, -0.9], "RPBE": [1.21, 1.83, -6.2, -2.8, -0.4], "bonds_at_the_saddle": "C–O 1.81 Å", "log10_prefactor": 13.3}, {"step": "CO* → CO(g)", "times": "8", "rev-vdW-DF2": [2.23, 2.23, -7.3, -3.2, -0.4], "r²SCAN+rVV10": [2.42, 2.42, -9.3, -4.9, -1.8], "optB88-vdW": [2.12, 2.12, -6.1, -2.3, 0.4], "RPBE": [1.59, 1.59, -0.5, 2.4, 4.4], "log10_prefactor": 16.4}, {"step": "2 H* → H2*", "times": "12", "rev-vdW-DF2": [1.09, 1.13, 1.6, 3.8, 5.3], "r²SCAN+rVV10": [1.22, 1.23, 0.1, 2.6, 4.3], "optB88-vdW": [1.1, 1.15, 1.4, 3.6, 5.1], "RPBE": [1.1, 1.13, 1.5, 3.7, 5.2], "bonds_at_the_saddle": "H–H 1.11 Å", "log10_prefactor": 13.7}, {"step": "H2* → H2(g)", "times": "12", "rev-vdW-DF2": [0.44, 0.44, 10.3, 11.0, 11.5], "r²SCAN+rVV10": [0.57, 0.57, 8.9, 9.9, 10.5], "optB88-vdW": [0.41, 0.41, 10.6, 11.3, 11.8], "RPBE": [0.27, 0.27, 12.1, 12.5, 12.8], "log10_prefactor": 14.9}, {"step": "2 N* → N2*", "times": "2", "rev-vdW-DF2": [1.49, 1.7, -5.1, -2.0, 0.3], "r²SCAN+rVV10": [1.68, 1.91, -7.3, -3.8, -1.3], "optB88-vdW": [1.53, 1.74, -5.5, -2.3, 0.0], "RPBE": [1.61, 1.84, -6.6, -3.2, -0.8], "bonds_at_the_saddle": "N–N 1.72 Å", "log10_prefactor": 13.0}, {"step": "N2* → N2(g)", "times": "2", "rev-vdW-DF2": [1.91, 1.91, -3.3, 0.2, 2.6], "r²SCAN+rVV10": [2.03, 2.03, -4.6, -0.9, 1.7], "optB88-vdW": [1.79, 1.79, -2.1, 1.2, 3.5], "RPBE": [0.99, 0.99, 6.4, 8.2, 9.5], "log10_prefactor": 17.0}, {"step": "Mo* → Mo(s)", "reaction_energy_eV": {"rev-vdW-DF2": -0.52, "r²SCAN+rVV10": -0.58, "optB88-vdW": -0.5, "RPBE": -0.5}}]}, {"dose": "H2O", "sum": "8 H2O(g) → 8 H2(g) + 8 O*", "steps": [{"step": "H2O(g) → H2O*", "times": "8", "rev-vdW-DF2": [-0.85, 0.0, 5.3, 5.2, 5.2], "r²SCAN+rVV10": [-0.98, 0.0, 5.3, 5.2, 5.2], "optB88-vdW": [-0.85, 0.0, 5.3, 5.2, 5.2], "RPBE": [-0.47, 0.0, 5.3, 5.2, 5.2]}, {"step": "H2* → H2(g)", "times": "8", "values": "as above"}, {"step": "H2O* + O* → 2 OH*", "times": "8", "note": "Its lowest proposed path had no saddle. Any further barrier is the height of a pose on that path over the lowest one.", "rev-vdW-DF2": [-0.94, 0.0, 12.7, 12.5, 12.3], "r²SCAN+rVV10": [-1.05, 0.0, 12.7, 12.5, 12.3], "optB88-vdW": [-0.99, 0.0, 12.7, 12.5, 12.3], "RPBE": [-1.0, 0.22, 9.8, 10.1, 10.3], "log10_prefactor": 12.5}, {"step": "OH* → H* + O*", "times": "16", "rev-vdW-DF2": [-0.78, 0.82, 5.7, 7.0, 7.9], "r²SCAN+rVV10": [-0.85, 0.89, 4.9, 6.3, 7.3], "optB88-vdW": [-0.78, 0.89, 5.0, 6.4, 7.3], "RPBE": [-0.66, 1.02, 3.6, 5.2, 6.3], "bonds_at_the_saddle": "O–H 1.29 Å", "log10_prefactor": 14.1}, {"step": "2 H* → H2*", "times": "8", "values": "as above"}]}]}, "competing_reactions": {"fastest_steps_of_each_reactant_and_ligand": {"Mo(N(CH3)2)4*": [{"step": "Mo(N(CH3)2)4* → Mo(N(CH3)2)3* + N(CH3)2*", "values": "as above"}, {"step": "Mo(N(CH3)2)4* → Mo(CH3NCH2)(N(CH3)2)3* + H*", "rev-vdW-DF2": [-0.79, 0.48, 9.2, 9.8, 10.4], "r²SCAN+rVV10": [-0.91, 0.54, 8.6, 9.4, 10.0], "optB88-vdW": [-0.81, 0.52, 8.8, 9.5, 10.1], "RPBE": [-1.17, 0.57, 8.2, 9.1, 9.7], "bonds_at_the_saddle": "C–H 1.45 Å", "log10_prefactor": 14.1}, {"step": "Mo(N(CH3)2)4* + H* → Mo(N(CH3)2)3* + HN(CH3)2*", "note": "Its top isn't a converged saddle, but is held where a learned potential's was.", "rev-vdW-DF2": [-1.05, 0.9, 3.3, 5.0, 6.2], "r²SCAN+rVV10": [-1.07, 1.05, 1.8, 3.8, 5.2], "optB88-vdW": [-0.99, 0.86, 3.8, 5.4, 6.6], "RPBE": [-1.29, 0.81, 4.3, 5.8, 6.9], "log10_prefactor": 13.0}, {"step": "Mo(N(CH3)2)4* → Mo(N(CH3)2)4(g)", "rev-vdW-DF2": [4.31, 4.31, -23.7, -15.8, -10.2], "r²SCAN+rVV10": [4.8, 4.8, -28.9, -20.0, -13.8], "optB88-vdW": [4.26, 4.26, -23.2, -15.3, -9.8], "RPBE": [0.95, 0.95, 12.1, 13.1, 13.1], "log10_prefactor": 22.2}], "H2O*": [{"step": "H2O* + O* → 2 OH*", "values": "as above"}, {"step": "H2O* → OH* + H*", "rev-vdW-DF2": [-1.72, 0.36, 10.4, 10.7, 11.0], "r²SCAN+rVV10": [-1.91, 0.39, 10.0, 10.4, 10.7], "optB88-vdW": [-1.76, 0.38, 10.2, 10.5, 10.8], "RPBE": [-1.67, 0.54, 8.5, 9.2, 9.7], "bonds_at_the_saddle": "O–H 1.29 Å", "log10_prefactor": 13.9}, {"step": "H2O* → H2O(g)", "rev-vdW-DF2": [0.85, 0.85, 6.8, 8.2, 9.1], "r²SCAN+rVV10": [0.98, 0.98, 5.4, 7.1, 8.2], "optB88-vdW": [0.85, 0.85, 6.8, 8.2, 9.2], "RPBE": [0.47, 0.47, 10.8, 11.5, 12.0], "log10_prefactor": 15.7}], "N(CH3)2*": [{"step": "N(CH3)2* → CH3NCH2* + H*", "values": "as above"}, {"step": "N(CH3)2* + H2O* → HN(CH3)2* + OH*", "rev-vdW-DF2": [-0.51, 0.59, 6.7, 7.6, 8.2], "r²SCAN+rVV10": [-0.57, 0.54, 7.2, 8.1, 8.6], "optB88-vdW": [-0.55, 0.6, 6.6, 7.5, 8.2], "RPBE": [-0.57, 0.68, 5.8, 6.8, 7.6], "bonds_at_the_saddle": "O–H 1.18 Å, N–H 1.45 Å", "log10_prefactor": 12.8}]}, "the_precursor_alone": {"about": "One dose and purge of the precursor on the clean face at 400 °C, in rev-vdW-DF2's simulation.", "gases_given_off_less_taken_up_per_nm2": {"H2(g)": 13, "N2(g)": 1.8, "Mo(N(CH3)2)4(g)": -1.1, "CH3NCH2(g)": 0.16}, "left_on_each_nm2": {"C*": 6.6, "C2*": 1.0, "N*": 0.73}, "one_of_its_routes": "Mo(N(CH3)2)4(g) → Mo(s) + 12 H2(g) + 2 N2(g) + 8 C*", "steps": [{"step": "Mo(N(CH3)2)4(g) → Mo(N(CH3)2)4*", "values": "as above"}, {"step": "Mo(N(CH3)2)4* → Mo(N(CH3)2)3* + N(CH3)2*", "values": "as above"}, {"step": "Mo(N(CH3)2)3* → Mo(N(CH3)2)2* + N(CH3)2*", "values": "as above"}, {"step": "Mo(N(CH3)2)2* → Mo(N(CH3)2)* + N(CH3)2*", "values": "as above"}, {"step": "Mo(N(CH3)2)* → Mo* + N(CH3)2*", "values": "as above"}, {"step": "N(CH3)2* → CH3NCH2* + H*", "times": "4", "values": "as above"}, {"step": "CH3NCH2* → CH3NCH* + H*", "times": "4", "values": "as above"}, {"step": "CH3NCH* → CH3NC* + H*", "times": "4", "values": "as above"}, {"step": "CH3NC* → CH3N* + C*", "times": "4", "values": "as above"}, {"step": "CH3N* → CH2N* + H*", "times": "4", "values": "as above"}, {"step": "CH2N* → HCN* + H*", "times": "4", "values": "as above"}, {"step": "HCN* → CN* + H*", "times": "4", "values": "as above"}, {"step": "CN* → C* + N*", "times": "4", "values": "as above"}, {"step": "2 H* → H2*", "times": "12", "values": "as above"}, {"step": "H2* → H2(g)", "times": "12", "values": "as above"}, {"step": "2 N* → N2*", "times": "2", "values": "as above"}, {"step": "N2* → N2(g)", "times": "2", "values": "as above"}, {"step": "Mo* → Mo(s)", "values": "as above"}]}, "by_thermodynamics": {"about": "Each reactant's most favourable overall reaction by itself or with the film, whatever its rate, among the calculated solids and this network's gases, by rev-vdW-DF2's free energy at 300 °C.", "Mo(N(CH3)2)4": {"reaction": "23 Mo(s) + Mo(N(CH3)2)4(g) → 8 Mo2C(s) + 4 Mo2N(s) + 12 H2(g)", "electronic energy, and free energy at 200, 300 and 400 °C with each gas at 1 bar, in eV": {"rev-vdW-DF2": [-6.61, -15.47, -16.73, -18.03], "r²SCAN+rVV10": [-4.98, -13.84, -15.09, -16.4], "optB88-vdW": [-6.14, -14.99, -16.25, -17.55], "RPBE": [-2.38, -11.24, -12.49, -13.79]}, "agreement": "The functionals agree on the sign at 300 °C, where they differ by up to 4.24 eV, or 28% of its mean size."}, "H2O": {"reaction": "1/2 Mo(s) + H2O(g) → 1/2 MoO2(s) + H2(g)", "electronic energy, and free energy at 200, 300 and 400 °C with each gas at 1 bar, in eV": {"rev-vdW-DF2": [-0.71, -0.67, -0.63, -0.59], "r²SCAN+rVV10": [-0.76, -0.72, -0.67, -0.63], "optB88-vdW": [-0.9, -0.86, -0.81, -0.77], "RPBE": [-0.23, -0.19, -0.15, -0.11]}, "agreement": "The functionals agree on the sign at 300 °C, where they differ by up to 0.66 eV, or 117% of its mean size."}}, "decomposition_in_the_gas": {"method": "Single points in Gaussian bases in our DFT code, on PBE0-D3(BJ) structures, for the single steps that a search with the learned potential OrbMol-v2 found likeliest. Saddles have transition-state theory's rates, and bonds that break without one a ceiling, from rejoining at every collision. The rates are for 10 Pa of the vapour in 100 Pa of N2, and are forward ones alone, so less is lost where the products rejoin. Surfaces, chains and routes of several steps aren't counted, and can be far faster. Against 5 measured rates of silanes' and aluminium alkyls' eliminations at high pressure, the rates were off by a mean factor of 18.1 in ωB97M-V, 19.8 in PBE0-D3(BJ) and 86.0 in r²SCAN-D4. As free-energy barriers, in ωB97M-V, 8 differences between them of over 0.2 eV (0.68 on average) were 29% off, and 100% had the right sign. So ωB97M-V missed our pass mark (tenfold, with differences under 50% off and 85% right in sign). No transition metal's rate was checked, nor the slowing at low pressure. These rates aren't in the simulation.", "Mo(N(CH3)2)4": {"fastest_at_400_°C": "Mo(N(CH3)2)4 → Mo(N(CH3)2)3(CH3N) + CH3", "log10 of a ceiling on the calculated channels' forward rate per second at 200, 300 and 400 °C": {"ωB97M-V": [-1.0, 2.5, 5.1], "PBE0-D3(BJ)": [0.7, 4.1, 6.2], "r²SCAN-D4": [4.8, 6.6, 6.8], "ωB97M(2)": [0.7, 4.1, 6.2]}}, "H2O": {"fastest_at_400_°C": "H2O → OH + H", "log10 of a ceiling on the calculated channels' forward rate per second at 200, 300 and 400 °C": {"ωB97M-V": [-45.4, -36.0, -29.4], "PBE0-D3(BJ)": [-44.1, -35.0, -28.5], "r²SCAN-D4": [-44.1, -34.9, -28.5], "ωB97M(2)": [-45.7, -36.3, -29.6], "CCSD(T)": [-45.7, -36.3, -29.6]}}}}, "simulated_growth": {"about": "Simulated every 25 °C. Growth is the metal's atoms a nm² in the last cycle, and counts from 0.15. It's unlimited, as in chemical vapour deposition, if it's over 30 or if a dose of the precursor by itself still deposits over a quarter as much after 200 to 1,900 s of it, on the shared steps, which lack any traps or routes that this cycle's add. That deposit may then still be changing, by tenfold or more. What one reactant deposits otherwise is named at about that share, and etching is a net loss of the metal. Such rates assume an endless supply of gas. Self-limited growth needn't be saturated, since the cycle may clear the residues that stop a reactant by itself. A window is where growth is self-limited, the metal's share of the deposit is within 9 at.% of the film's, the precursor doesn't go on depositing with its residues, and no foreign solid is named. One is named only if it's favoured at the end of every dose (in unlimited growth, of the precursor's), among the elements and the incomplete set of compounds, nearly all binary, that were calculated. The face also has to hold over one atom a nm² of each of its foreign elements, even if only in whole ligands, so a solid may be favoured within a window too. Of several, the one that gains most for each of its atoms is named, though another may be more stable. All four functionals put every checked deposition from a halide, a carbonyl or RuO4 too far uphill, by about half of its enthalpy's mean size, so a lack of growth, or etching, may be false even where they agree.", "doubt": "In the model all sites are alike, and each fragment and top has the best place that was found, so on this face every site can act as the step's edge, and the terraces have no paths of their own. The precursor's carbon has no sink in the model's main runs, so any that stays shuts the face, and limits the growth by assumption. A lack of deposition by the precursor alone, or a window's upper end, is therefore no sign that it's stable. In the other limit, if its carbon can also become graphite with no barrier, which may be too easy, the precursor alone first goes on depositing at 300 °C in rev-vdW-DF2. Only bare C atoms and chains become graphite, so any other fragments can jam the face, and delay that by over 100 K. Near or below the simulated amounts of C* and O*, DFT's layers rebuild the face or react, so their saturation is unsure, and a real face may go on reacting. Whether rev-vdW-DF2 has a window rests on which adsorbates are assumed to crowd each other.", "rev-vdW-DF2": {"outcomes": {"50 to 125 °C": "no growth of Mo, with solid C favoured", "150 to 175 °C": "no growth of Mo, with solid MoC favoured", "200 to 275 °C": "no growth of Mo, with solid MoO2 favoured", "300 to 325 °C": "self-limited growth, with solid MoO2 favoured", "350 to 650 °C": "self-limited growth"}, "°C": [100, 150, 200, 250, 300, 350, 400], "Mo in a cycle": [0, 0, 0.018, 0.11, 0.29, 0.97, 1.5], "Mo from the precursor alone, with no sink for its carbon": [0, 0, 0, 0, 0.0058, 0, 0], "Mo from the precursor alone, if its residues can form solids, and its carbon graphite, with no barrier": [0, 0, 0, 0.085, 0.35, 1.7, 6.3], "earlier_cycles_that_did_grow_where_the_last_doesn't,_if_ten_or_more": {"275 °C": 10}, "C left in broken ligands by its first dose": [8.8, 8.4, 7.7, 7.0, 6.6, 7.2, 8.6], "at_275_°C_where_the_cycles_give_no_growth": {"left_on_each_nm2": {"O*": 17, "N*": 8.6, "H*": 0.096}, "most_limiting_step": "2 N* → N2*, in the dose and purge of Mo(N(CH3)2)4. Its barrier on the bare face is 1.70 eV. Made ten times faster both ways, it raises the growth a few cycles later from 0.13 to 0.29, the most of 29 tried that pile up no residue. Over the last 20 of 200 more cycles the mean growth is 0.3 with that haste, and 0.13 without."}}, "r²SCAN+rVV10": {"outcomes": {"50 to 150 °C": "no growth of Mo, with solid C favoured", "175 °C": "no growth of Mo, with solid MoO2 favoured", "200 °C": "no growth of Mo, with solid C favoured", "225 to 250 °C": "no growth of Mo, with solid MoO2 favoured", "275 to 375 °C": "self-limited growth, with solid MoO2 favoured", "400 to 650 °C": "self-limited growth"}, "°C": [100, 150, 200, 250, 300, 350, 400], "Mo in a cycle": [0, 0, 0.0085, 0.049, 0.24, 0.57, 1.4], "Mo from the precursor alone, with no sink for its carbon": [0, 0, 0, 0, 0, 0, 0], "Mo from the precursor alone, if its residues can form solids, and its carbon graphite, with no barrier": [0, 0, 0.0085, 0.013, 0.19, 0.8, 3.7], "C left in broken ligands by its first dose": [9.2, 9.1, 8.7, 7.8, 7.3, 6.9, 8.0], "at_250_°C_where_the_cycles_give_no_growth": {"left_on_each_nm2": {"O*": 17, "N*": 9.9, "H*": 3.1, "C*": 0.47}, "most_limiting_step": "CH3NCH2* → CH3NCH2(g), in the dose and purge of Mo(N(CH3)2)4. Its barrier on the bare face is 2.94 eV. Made ten times faster both ways, it raises the growth a few cycles later from 0.049 to 0.1, the most of 25 tried that pile up no residue. Over the last 20 of 200 more cycles the mean growth is 0.11 with that haste, and 0.049 without."}}, "optB88-vdW": {"outcomes": {"50 to 175 °C": "no growth of Mo, with solid C favoured", "200 to 275 °C": "no growth of Mo, with solid MoO2 favoured", "300 to 325 °C": "self-limited growth, with solid MoO2 favoured", "350 to 650 °C": "self-limited growth"}, "°C": [100, 150, 200, 250, 300, 350, 400], "Mo in a cycle": [0, 0, 0.013, 0.04, 0.19, 0.88, 1.6], "Mo from the precursor alone, with no sink for its carbon": [0, 0, 0, 0, 0.016, 0.0066, 0], "Mo from the precursor alone, if its residues can form solids, and its carbon graphite, with no barrier": [0, 0.0097, 0, 0.044, 0.21, 1.2, 5.7], "still_changing_in_the_last_cycle": "200 °C", "C left in broken ligands by its first dose": [8.6, 8.3, 7.6, 6.7, 6.5, 6.7, 8.0], "at_275_°C_where_the_cycles_give_no_growth": {"left_on_each_nm2": {"O*": 17, "N*": 8.8, "H*": 0.057}, "most_limiting_step": "2 N* → N2*, in the dose and purge of Mo(N(CH3)2)4. Its barrier on the bare face is 1.74 eV. Made ten times faster both ways, it raises the growth a few cycles later from 0.086 to 0.23, the most of 28 tried that pile up no residue. Over the last 20 of 200 more cycles the mean growth is 0.23 with that haste, and 0.086 without."}}, "RPBE": {"outcomes": {"50 to 250 °C": "no growth of Mo, with solid Mo2C favoured", "275 to 325 °C": "no growth of Mo", "350 °C": "no growth of Mo, with solid MoO2 favoured", "375 °C": "no growth of Mo, with solid Mo4O11 favoured", "400 to 500 °C": "no growth of Mo", "525 to 650 °C": "self-limited growth"}, "°C": [100, 150, 200, 250, 300, 350, 400], "Mo in a cycle": [0, 0, 0, 0, 0, 0, 0], "Mo from the precursor alone, with no sink for its carbon": [0, 0, 0, 0, 0, 0, 0], "Mo from the precursor alone, if its residues can form solids, and its carbon graphite, with no barrier": [0, 0, 0, 0, 0, 0, 0], "C left in broken ligands by its first dose": [5.4, 5.2, 4.9, 4.8, 4.6, 4.5, 4.4], "at_400_°C_where_the_cycles_give_no_growth": {"left_on_each_nm2": {"O*": 14, "N*": 5.4}, "most_limiting_step": "N2* → N2(g), in the dose and purge of H2O. Its barrier on the bare face is 0.99 eV. Made ten times faster both ways, it raises the growth a few cycles later from 0.0016 to 0.0054, the most of 31 tried that pile up no residue. Over the last 20 of 200 more cycles the mean growth is 0.0054 with that haste, and 0.0016 without."}}, "rev-vdW-DF2, if every adsorbate crowds every other": {"50 to 100 °C": "no growth of Mo, with solid C favoured; the precursor by itself deposits more if its residues can form Mo2C", "125 °C": "no growth of Mo, with solid C favoured; the precursor by itself deposits more if its residues can form MoC", "150 °C": "no growth of Mo, with solid C favoured; the precursor by itself deposits more if its residues can form Mo2C", "175 °C": "no growth of Mo, with solid MoN favoured; the precursor by itself deposits more if its residues can form Mo2C", "200 to 250 °C": "no growth of Mo, with solid MoO2 favoured; the precursor by itself deposits more if its residues can form Mo2C", "275 to 650 °C": "no growth of Mo, with solid MoO2 favoured; the precursor by itself deposits more if its residues can form MoC"}}, "one_simulated_cycle": {"about": "Cycle 12 of rev-vdW-DF2's simulation at 375 °C, on each nm². Only the largest amounts are given.", "doses": [{"dose": "Mo(N(CH3)2)4", "gases_given_off_less_taken_up": {"H2(g)": 15, "N2(g)": 2.5, "CO(g)": 2.0, "Mo(N(CH3)2)4(g)": -1.3, "CO2(g)": 1.2, "CH3NCH2(g)": 0.17}, "left_after_its_purge": {"O*": 13, "C*": 5.4, "N*": 2.4, "C2*": 0.59}}, {"dose": "H2O", "gases_given_off_less_taken_up": {"H2(g)": 17, "H2O(g)": -17, "CO2(g)": 6.2, "CO(g)": 0.43}, "left_after_its_purge": {"O*": 18, "N*": 2.4}}]}, "simulated_window_up_to_400_°C": {"rev-vdW-DF2": "350 to 400 °C", "r²SCAN+rVV10": "400 °C", "optB88-vdW": "350 to 400 °C", "RPBE": "none", "agreement": "The functionals disagree on whether there is one.", "rev-vdW-DF2, if every adsorbate crowds every other": "none", "what the precursor's own deposition leaves of each window if its carbon can also become graphite with no barrier": {"rev-vdW-DF2": "none", "r²SCAN+rVV10": "none", "optB88-vdW": "none"}, "caveat": "Within rev-vdW-DF2's window, a long dose of the precursor by itself favours solid MoC. It might go on decomposing on that solid, which the model can't show, so a real window may end far lower.", "solids_within_a_cycle": "At 375 °C rev-vdW-DF2 favours solid MoC after Mo(N(CH3)2)4, by 0.31 eV an atom; and MoO2 after H2O, by 0.38 eV an atom. The model keeps such atoms on top, for another dose to remove, so a real film may be less pure, or that solid.", "self-limited growth, without the window's other conditions": {"rev-vdW-DF2": "300 to 400 °C", "r²SCAN+rVV10": "275 to 400 °C", "optB88-vdW": "300 to 400 °C", "RPBE": "none"}}}